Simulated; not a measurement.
{"property": "hyperfine couplings of a paramagnetic defect, as ESR and ENDOR would see them", "host": "β-Si₃N₄", "formula": "Si3N4", "defect": "Al on a site of Si next to C on a site of Si", "symbol": "Al_Si–C_Si", "charge": 0, "spin_S": "1/2", "method": "Every coupling is calculated by DFT, and not measured, in the plane-wave PAW program VASP 6.6.1 (a patched build), with the tensors as in Szász, Hornos, Marsman and Gali (Phys. Rev. B 88, 075202). Each is under its method's name: the screened hybrid HSE06; DD-PBE0, an unscreened hybrid with a share of 1/ε∞ = 0.248 of exact exchange (with ε∞ from r²SCAN in our DFT code); the meta-GGA r²SCAN; or the GGA PBEsol. With less exact exchange a trapped carrier tends to spread further. The cell has 168 sites, on r²SCAN's lattice from our DFT code, with the Γ point alone, a cutoff of 400 eV and the PAW files Al_GW, C, N and Si_GW. The starting structure and the spin came from an earlier search over sites, shapes and spins, in r²SCAN and HSE06 in our DFT code. HSE06 relaxed it at that spin, aiming at forces under 0.05 eV/Å. Each method was then made self-consistent at that one structure and spin, from HSE06's orbitals. The contact term includes VASP's perturbative term for the core's polarisation at C and N, which VASP finds with a GGA's potential in every method. It leaves out the frozen core's polarisation at Al and Si. The calculation is scalar-relativistic, with no spin–orbit coupling, and so has no g shift and no orbital term. It has no vibrations either. Nuclear spins, moments and abundances are from EasySpin's table, after Stone (IAEA INDC(NDS)-0658 and 0650).", "lab_check": "For nuclei other than transition-metal guests' own, the method passed its check against 73 measured couplings of 45 centres: HSE06's median error in a coupling's size was 7%, with 65 within 30%. DD-PBE0's was 7%, r²SCAN's 10% and PBEsol's 19%. HSE06's median error in 16 measured quadrupole couplings' sizes was 8%, and 58 of 71 centres had the point group of their source's model. Signs weren't checked, and many of the measured values were read from abstracts or from others' tables. Another 8 measured centres have no finished calculation.", "known_error": "In tests in HSE06 on a few centres, the largest coupling of the atom with the most spin changed by up to 7% in a cell twice as large (5 centres, in SiC, AlN, Si₃N₄ and HfO₂), by up to 3% with a higher cutoff and finer grids (9 centres), and by under 1% when relaxed further (10). In the first two of those tests, weaker couplings changed by up to 11% and 6%. All of those were at the Γ point. For five more centres in smaller cells of InGaZnO₄, In₂O₃ and ZnO, three of them at a mean-value point, the higher cutoff and finer grids changed none by over 4%. In narrower gaps the spin reaches further, and the errors are larger: for Se⁺ in Si, in PBEsol, 512 sites on a mesh changed the nearest Si's coupling by about 20%, and a weaker one by over a factor of two. Each PAW file was tested on a few small radicals or free ions, against all-electron X2C in PySCF in the same functional, with the coupling's operator by our own code. Each isotope below has VASP's error in a for the worst test with s-like spin, and for the worst with pure p or d spin, whose a comes from polarisation alone, where there was such a test. Those errors are percentages of the all-electron HSE06 value, and a positive one lies on the side away from zero. With p or d spin, much of r²SCAN's and PBEsol's difference from HSE06 in a is this error in the core's treatment, so b and the atoms' spins compare the functionals more fairly. The field gradients weren't tested in that way. Quadrupole couplings of B, Zn, Ga, Ge and In may be somewhat off. Searching 61 defects again, with three times the random moves, found a lower state at 7 of their 183 stable charges (4%).", "definitions": "Couplings are for H = S·A·I, with the state's whole spin S, and include the sign of the isotope's magnetic moment. The isotropic part a is the contact term. The axial part b is half of the dipolar principal value of largest size, so an axial tensor has a + 2b along its axis and a − b across it. At g = 2, 28.0 MHz splits a line by 1 mT. Vzz is the electric field gradient's principal value of largest size, and η is |Vxx − Vyy|/|Vzz|. In the methods other than HSE06, b and Vzz are from the principal values whose axes lie nearest to HSE06's. An atom's spin is the net spin, in electrons, of all the space that is nearer to it than to any other atom, so a vacancy's is shared among its neighbours. The parts by angular momentum are those within its PAW sphere, which misses much of a diffuse orbital and can take in some of a neighbour's. Places are in Å from the defect's middle. They and the axes are in the Cartesian frame of the primitive cell below. A small v is a vacancy.", "notes": ["The quadrupole coupling of Al may be somewhat too small, through its PAW file."], "structure_in_HSE06": {"in_words": "One Al lies on a 4-fold site of Si, with 4 N at 1.81 to 1.93 Å. One C lies 0.72 Å from a 4-fold site of Si, with 3 N at 1.35 to 1.41 Å. Those two atoms are 2.91 Å apart.", "atoms_as_element_x_y_z_spin": ["Al 0.01 -0.35 1.41 0.00", "C -0.01 0.35 -1.41 0.00", "N 0.68 0.37 -0.25 0.00", "N -1.39 0.44 -1.39 0.00", "N 0.66 0.34 -2.65 0.00", "N -1.64 0.37 1.54 0.00", "N -0.20 -2.18 1.37 0.12", "N 0.86 0.12 2.99 0.00", "N -0.22 -2.22 -1.34 0.75"]}, "spin_on_all_atoms_by_element": {"HSE06": {"Al": 0.0, "C": 0.0, "N": 0.98, "Si": 0.02}, "DD-PBE0": {"Al": 0.0, "C": 0.0, "N": 0.98, "Si": 0.02}, "r²SCAN": {"Al": 0.0, "C": 0.0, "N": 0.99, "Si": 0.01}, "PBEsol": {"Al": 0.0, "C": 0.0, "N": 0.97, "Si": 0.03}}, "isotopes": {"²⁷Al": {"I": "5/2", "γ/2π_MHz/T": 11.103, "Q_barn": 0.1466, "natural_abundance_percent": 100.0, "tests_on_radicals": {"with s-like spin": {"all_electron_a_in_HSE06_MHz": 640, "VASP's_error_percent": {"HSE06": -1, "r²SCAN": -5, "PBEsol": 0}}, "with pure p spin": {"all_electron_a_in_HSE06_MHz": -118, "VASP's_error_percent": {"HSE06": 4, "r²SCAN": 11, "PBEsol": -4}}, "VASP's_error_in_b_in_HSE06_percent": 0}}, "¹³C": {"I": "1/2", "γ/2π_MHz/T": 10.708, "natural_abundance_percent": 1.07, "tests_on_radicals": {"with s-like spin": {"all_electron_a_in_HSE06_MHz": 288, "VASP's_error_percent": {"HSE06": 1, "r²SCAN": 9, "PBEsol": 5}}, "with pure p spin": {"all_electron_a_in_HSE06_MHz": 83.2, "VASP's_error_percent": {"HSE06": 5, "r²SCAN": 40, "PBEsol": 19}}, "VASP's_error_in_b_in_HSE06_percent": 3}}, "¹⁴N": {"I": "1", "γ/2π_MHz/T": 3.078, "Q_barn": 0.02044, "natural_abundance_percent": 99.632, "tests_on_radicals": {"with s-like spin": {"all_electron_a_in_HSE06_MHz": 127, "VASP's_error_percent": {"HSE06": 2, "r²SCAN": 13, "PBEsol": 5}}, "with pure p spin": {"all_electron_a_in_HSE06_MHz": 26.2, "VASP's_error_percent": {"HSE06": 6, "r²SCAN": 67, "PBEsol": 22}}, "VASP's_error_in_b_in_HSE06_percent": 3}}, "²⁹Si": {"I": "1/2", "γ/2π_MHz/T": -8.465, "natural_abundance_percent": 4.6832, "tests_on_radicals": {"with s-like spin": {"all_electron_a_in_HSE06_MHz": -416, "VASP's_error_percent": {"HSE06": 1, "r²SCAN": -5, "PBEsol": 2}}, "with pure p spin": {"all_electron_a_in_HSE06_MHz": -145, "VASP's_error_percent": {"HSE06": 3, "r²SCAN": -15, "PBEsol": 8}}, "VASP's_error_in_b_in_HSE06_percent": -1}}}, "about_the_shells": "No symmetry was imposed on the runs. The approximate point group has those of the crystal's operations that keep the nearby atoms within 0.07 Å (0.2 Å in a flexible network, if its bonds match), and the main spins and their couplings within 15%, in HSE06 or on a mesh if one was run. Spins and tensors are averaged over it, since the supercell and its k-point often have less symmetry than the defect. Where they split like nuclei by more than that, the group found is too low. A shell is the nuclei of one element that lie about as far from the defect's middle and whose principal values match within about 5% of the largest, by symmetry or by chance. Its values are their mean, and its place, neighbours and axis are those of one of them. Only the defect's own atoms, those with the most spin and the most strongly coupled are given, and none that lies nearly as close to the defect's image in the next cell. The values are for one frozen structure, whose spin can be gathered on fewer atoms than ESR finds. A real centre that hops or tunnels between like distortions shows their average, and one on another of the host's sites may differ.", "approximate_point_group": "C1", "shells": [{"nucleus": "²⁷Al", "count": 1, "role": "the defect's own", "place_Å": "0.01 -0.35 1.41", "from_the_nearest_atom_with_the_most_spin_Å": 3.33, "neighbours": "4 N at 1.81 to 1.93 Å", "spin_on_each_atom": {"HSE06": -0.001, "DD-PBE0": -0.001, "r²SCAN": -0.001, "PBEsol": 0.001}, "spin_in_its_sphere_in_HSE06": {"p": -0.001}, "isotropic_a_MHz": {"HSE06": -4.15, "DD-PBE0": -4.1, "r²SCAN": -4.92, "PBEsol": -5.33}, "axial_b_MHz": {"HSE06": 0.47, "DD-PBE0": 0.47, "r²SCAN": 0.46, "PBEsol": 0.41}, "principal_values_in_HSE06_MHz": [-4.81, -4.43, -3.22], "axis_of_b_in_HSE06": "0.04 0.62 0.79", "quadrupole_coupling_eQVzz/h_MHz": {"HSE06": 5.63, "DD-PBE0": 5.64, "r²SCAN": 5.4, "PBEsol": 5.3}, "η_in_HSE06": 0.53}, {"nucleus": "¹³C", "count": 1, "role": "the defect's own", "place_Å": "-0.01 0.35 -1.41", "from_the_nearest_atom_with_the_most_spin_Å": 2.58, "neighbours": "3 N at 1.35 to 1.41 Å", "spin_on_each_atom": {"HSE06": -0.001, "DD-PBE0": -0.001, "r²SCAN": -0.001, "PBEsol": -0.001}, "isotropic_a_MHz": {"HSE06": 0.16, "DD-PBE0": 0.15, "r²SCAN": 0.2, "PBEsol": 0.08}, "core's_part_of_a_in_HSE06_MHz": -0.07, "axial_b_MHz": {"HSE06": 0.78, "DD-PBE0": 0.78, "r²SCAN": 0.75, "PBEsol": 0.63}, "principal_values_in_HSE06_MHz": [1.72, -0.76, -0.47], "axis_of_b_in_HSE06": "0.08 1.00 -0.06"}, {"nucleus": "¹⁴N", "count": 1, "role": "the one with the most spin in HSE06", "place_Å": "-0.22 -2.22 -1.34", "neighbours": "2 Si at 1.72 Å", "spin_on_each_atom": {"HSE06": 0.751, "DD-PBE0": 0.753, "r²SCAN": 0.72, "PBEsol": 0.623}, "spin_in_its_sphere_in_HSE06": {"s": 0.018, "p": 0.494}, "isotropic_a_MHz": {"HSE06": 25.0, "DD-PBE0": 24.6, "r²SCAN": 46.3, "PBEsol": 17.3}, "core's_part_of_a_in_HSE06_MHz": -35.8, "axial_b_MHz": {"HSE06": 36.2, "DD-PBE0": 36.3, "r²SCAN": 35.4, "PBEsol": 29.8}, "principal_values_in_HSE06_MHz": [97.4, -11.5, -10.8], "axis_of_b_in_HSE06": "0.00 0.03 1.00", "quadrupole_coupling_eQVzz/h_MHz": {"HSE06": 4.9, "DD-PBE0": 4.92, "r²SCAN": 4.62, "PBEsol": 3.9}, "η_in_HSE06": 0.67}, {"nucleus": "²⁹Si", "count": 1, "place_Å": "1.21 -3.17 -1.36", "from_the_nearest_atom_with_the_most_spin_Å": 1.72, "neighbours": "4 N at 1.72 to 1.74 Å", "spin_on_each_atom": {"HSE06": 0.007, "DD-PBE0": 0.008, "r²SCAN": 0.004, "PBEsol": 0.009}, "spin_in_its_sphere_in_HSE06": {"s": -0.004, "p": -0.006, "d": 0.009}, "isotropic_a_MHz": {"HSE06": 31.2, "DD-PBE0": 31.2, "r²SCAN": 31.2, "PBEsol": 24.2}, "axial_b_MHz": {"HSE06": 0.62, "DD-PBE0": 0.62, "r²SCAN": 0.53, "PBEsol": 0.76}, "principal_values_in_HSE06_MHz": [32.5, 31.1, 30.1]}, {"nucleus": "²⁹Si", "count": 1, "place_Å": "-1.82 -2.83 -1.35", "from_the_nearest_atom_with_the_most_spin_Å": 1.72, "neighbours": "4 N at 1.72 to 1.74 Å", "spin_on_each_atom": {"HSE06": 0.011, "DD-PBE0": 0.011, "r²SCAN": 0.008, "PBEsol": 0.012}, "spin_in_its_sphere_in_HSE06": {"s": -0.003, "p": -0.005, "d": 0.01}, "isotropic_a_MHz": {"HSE06": 29.8, "DD-PBE0": 29.7, "r²SCAN": 29.8, "PBEsol": 22.6}, "axial_b_MHz": {"HSE06": -0.78, "DD-PBE0": -0.77, "r²SCAN": -0.81, "PBEsol": -0.86}, "principal_values_in_HSE06_MHz": [31.3, 29.8, 28.3]}, {"nucleus": "¹⁴N", "count": 1, "place_Å": "-0.20 -2.18 1.37", "from_the_nearest_atom_with_the_most_spin_Å": 2.71, "neighbours": "2 Si at 1.71 Å and 1 Al at 1.84 Å", "spin_on_each_atom": {"HSE06": 0.123, "DD-PBE0": 0.121, "r²SCAN": 0.138, "PBEsol": 0.169}, "spin_in_its_sphere_in_HSE06": {"s": 0.006, "p": 0.089}, "isotropic_a_MHz": {"HSE06": 11.9, "DD-PBE0": 11.8, "r²SCAN": 14.9, "PBEsol": 9.94}, "core's_part_of_a_in_HSE06_MHz": -6.62, "axial_b_MHz": {"HSE06": 6.85, "DD-PBE0": 6.8, "r²SCAN": 7.65, "PBEsol": 8.74}, "principal_values_in_HSE06_MHz": [25.6, 5.1, 5.05], "axis_of_b_in_HSE06": "0.00 0.02 1.00", "quadrupole_coupling_eQVzz/h_MHz": {"HSE06": 0.97, "DD-PBE0": 0.98, "r²SCAN": 0.9, "PBEsol": 0.71}, "η_in_HSE06": 0.84}, {"nucleus": "¹⁴N", "count": 1, "place_Å": "-0.19 -2.07 -4.15", "from_the_nearest_atom_with_the_most_spin_Å": 2.82, "neighbours": "3 Si at 1.74 to 1.75 Å", "spin_on_each_atom": {"HSE06": 0.052, "DD-PBE0": 0.051, "r²SCAN": 0.058, "PBEsol": 0.069}, "spin_in_its_sphere_in_HSE06": {"s": 0.002, "p": 0.037}, "isotropic_a_MHz": {"HSE06": 5.03, "DD-PBE0": 5.0, "r²SCAN": 6.41, "PBEsol": 4.06}, "core's_part_of_a_in_HSE06_MHz": -2.86, "axial_b_MHz": {"HSE06": 3.06, "DD-PBE0": 3.04, "r²SCAN": 3.44, "PBEsol": 3.74}, "principal_values_in_HSE06_MHz": [11.2, 1.97, 1.96], "axis_of_b_in_HSE06": "-0.01 -0.05 1.00", "quadrupole_coupling_eQVzz/h_MHz": {"HSE06": -2.01, "DD-PBE0": -2.02, "r²SCAN": -1.94, "PBEsol": -1.73}, "η_in_HSE06": 0.19}, {"nucleus": "²⁹Si", "count": 1, "place_Å": "1.19 -3.16 1.51", "from_the_nearest_atom_with_the_most_spin_Å": 3.32, "neighbours": "4 N at 1.71 to 1.75 Å", "spin_on_each_atom": {"HSE06": 0.001, "DD-PBE0": 0.001, "r²SCAN": 0.002, "PBEsol": 0.004}, "spin_in_its_sphere_in_HSE06": {"s": -0.001, "p": -0.001, "d": 0.002}, "isotropic_a_MHz": {"HSE06": 5.97, "DD-PBE0": 5.9, "r²SCAN": 6.87, "PBEsol": 6.64}, "axial_b_MHz": {"HSE06": -0.64, "DD-PBE0": -0.64, "r²SCAN": -0.66, "PBEsol": -0.61}, "principal_values_in_HSE06_MHz": [6.71, 6.5, 4.7], "axis_of_b_in_HSE06": "0.44 -0.17 0.88"}], "agreement_between_methods": {"about": "Each is against HSE06. The overlap is 1 − Σ|s − s′|/Σ(|s| + |s′|) over all atoms, and is 1 where their spins are the same. The counts and the mean are over the shells above that have a principal value of 5 MHz or more in HSE06, and the mean is of the changes' sizes, in the principal value whose axis lies nearest to that of HSE06's largest. DD-PBE0 has nearly HSE06's share of exact exchange in this host, so their agreement is little test.", "DD-PBE0": {"overlap_of_the_atoms'_spins": 1.0, "shells_with_the_same_sign_of_a": "6 of 6", "same_strongest_shell": true, "mean_change_in_the_largest_principal_value_percent": 1}, "r²SCAN": {"overlap_of_the_atoms'_spins": 0.96, "shells_with_the_same_sign_of_a": "6 of 6", "same_strongest_shell": true, "mean_change_in_the_largest_principal_value_percent": 12}, "PBEsol": {"overlap_of_the_atoms'_spins": 0.87, "shells_with_the_same_sign_of_a": "6 of 6", "same_strongest_shell": true, "mean_change_in_the_largest_principal_value_percent": 14}}, "host_crystal": {"space_group": "P6_3/m", "primitive_cell_Å": ["0.0000 0.0000 -2.9061", "3.8027 -6.5865 0.0000", "-7.6055 0.0000 0.0000"], "supercell_matrix": [[0, 2, 1], [0, 1, -1], [-4, -1, 0]], "nearest_image_Å": 13.2}, "run_times": ["a rough start in PBEsol or PBEsol+U, an HSE06 relaxation, and the couplings in HSE06 and then in the three other methods, in VASP (168 atoms): 4,541 s on 16 vCPUs (Intel Xeon)."]}